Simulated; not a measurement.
{"formula": "BiVO4", "space_group": "I4_1/a", "property": "relaxed structure and ground state", "method": {"name": "r²SCAN", "program": "VASP 6.6.1", "in_general": "The crystal is relaxed with density functional theory in VASP, a plane-wave PAW code, using r²SCAN, a meta-GGA functional, with spin. DFT starts from a learned potential's guess (PET-MAD or PET-OMat) where that lies near the starting structure, and from the starting structure too where the guess goes far. A few collinear magnetic orders are tried wherever a moment survives, and the relaxation keeps the starting symmetry unless such an order lowers it. All this is at 0 K, for perfectly ordered crystals, without zero-point energy, spin–orbit coupling, a Hubbard U or long-range dispersion forces. VASP gives the energies, forces and stresses, and our own optimiser moves the atoms and the cell, with the stress corrected for the finite cutoff.", "caveats": ["Spin–orbit coupling, which is left out, may narrow this gap. In our tests on 266 insulators with bismuth, pooled over methods from PBE and r²SCAN to hybrids and G₀W₀, it took 0.45 eV off the gap in the median, and up to 1.7."]}, "structure": {"origin_choice": 2, "cell": {"a": 5.123, "c": 11.625}, "sites": [["Bi", "4a", 0, 0.25, 0.125], ["V", "4b", 0, 0.25, 0.625], ["O", "16f", 0.139, -0.0011, 0.2963]], "relaxed_in": "r²SCAN", "starting_structure": "a calculated one from the Materials Project", "before_relaxation": {"space_group": "I4_1/a", "origin_choice": 2, "cell": {"a": 5.122, "c": 11.592}, "sites": [["Bi", "4a", 0, 0.25, 0.125], ["V", "4b", 0, 0.25, 0.625], ["O", "16f", 0.141, 0, 0.2959]]}}, "values": {"volume_Å3_per_atom": 12.71, "density_g_per_cm3": 7.05, "formation_energy_eV_per_atom": -2.125, "cohesive_energy_eV_per_atom": 5.15, "band_gap_eV": 2.43, "least_direct_gap_eV": 2.5, "magnetic_order": "none"}, "measured": ["Measured at 295 K, in space group C2/c: a = 7.247 Å, b = 11.697 Å, c = 5.090 Å and β = 134.22° (Sleight et al., Materials Research Bulletin, 1979; COD 9013437). The relaxed volume is 1.3% smaller. The relaxed crystal is more symmetric than the measured one: its cell's shape differs by strains of up to 1.1%, and its atoms are displaced by up to 0.10 Å."], "notes_on_the_results": {"notes": ["Relaxed BiVO₄: space group I4_1/a, 12 atoms in the primitive cell, 12.71 Å³ per atom, 7.05 g/cm³", "Neighbours: Bi has 8 O (4 at 2.43 and 4 at 2.48 Å) [BiO₈ triangular dodecahedron]. V has 4 O at 1.72 Å [VO₄ tetrahedron, angles 106 to 116°]. O has 1 V at 1.72 Å and 2 Bi at 2.43 and 2.48 Å. The shortest Bi–V distance is 3.62 Å, Bi–Bi 3.87 Å and V–V 3.87 Å.", "Formation energy: −2.125 eV per atom, from rhombohedral Bi (space group R-3m), bcc V (space group Im-3m) and O₂ molecules.", "Magnetism: no moments survive from a start with parallel spins.", "Band gap (r²SCAN): 2.43 eV, indirect, from a point near k = (0.32, 0.35, 0) to a point near k = (0.09, 0.5, 0). The least direct gap is 2.50 eV, at a point near k = (0.11, 0.46, 0). Spin–orbit coupling, which is left out, may narrow this gap. In our tests on 266 insulators with bismuth, pooled over methods from PBE and r²SCAN to hybrids and G₀W₀, it took 0.45 eV off the gap in the median, and up to 1.7. Here k is in the reciprocal axes of the conventional cell."]}, "run_times": {"this_calculation": ["The learned potential PET-OMat, first guess at the structure, which DFT may not use (12 atoms): 10 s on 4 vCPUs (AMD EPYC).", "VASP, r²SCAN single point, 2 runs (12 atoms): 1.9 min (32 k-points, spin-polarised, light settings) and 4.8 min (128 k-points) on 4 vCPUs (AMD EPYC).", "The learned potential PET-OMat, finite-difference Hessian to precondition DFT's relaxation (12 atoms): 12 s on 4 vCPUs (AMD EPYC).", "VASP, r²SCAN relaxation (12 atoms, 32 k-points, 3 steps): 3.7 min on 4 vCPUs (AMD EPYC).", "VASP, r²SCAN single point with band energies (12 atoms, 75 k-points, bands at 170 k-points): 27 min on 4 vCPUs (AMD EPYC).", "Together these used 2.5 vCPU-hours."]}}